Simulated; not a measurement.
{"formula": "Ni3RhZn", "space_group": "P2_1/m", "property": "magnetic ground state among collinear orders", "method": {"name": "r²SCAN", "program": "dft", "known_error": "On metals of V to Ni other than oxides and halides in our tests, it told rightly whether a magnet has a net moment or is an antiferromagnet in 82 of 96, made strong magnets' net moments 14% too large on average, and gave moments to 13 of 22 that have no magnetic order. Its competing phases and elements may have used any of our builds. Put on one zero, their energies agreed within 0.13 meV per atom in nine of ten, but about one magnetic run in fifty ended in another state."}, "notes": ["The moments are spins alone, and a site's is that within a sphere whose radius is about 0.4 of its atom's shortest bond.", "A label such as Ni1 counts that element's sites, in the structure's order.", "Moments that are too large can reverse the polarisation's sign, as they do in iron.", "In our tests r²SCAN made most magnetic metals' net moments too large, a few by over half. A weak moment can be several times too large, and even a large one may not be real."], "caution": "Some of these results are doubtful; see the notes after them.", "structure": {"cell": {"a": 4.422, "b": 4.176, "c": 6.711, "beta": 109}, "sites": [["Ni", "2e", 0.0373, 0.25, 0.4017], ["Ni", "2e", 0.6398, 0.25, 0.5936], ["Ni", "2e", 0.8393, 0.25, 0.0024], ["Rh", "2e", 0.2336, 0.25, 0.7958], ["Zn", "2e", 0.4267, 0.25, 0.2048]], "relaxed_in": "r²SCAN", "starting_structure": "a calculated one from the Alexandria database"}, "values": {"magnetic_order": "ferromagnetic", "kind_of_order_is_decided_in_this_method": true, "net_moment_μB_per_formula_unit": 2.35, "magnetisation_T": 0.47, "site_moments_μB": {"Ni1": 0.74, "Ni2": 0.61, "Ni3": 0.68, "Rh": 0.57}, "spin_polarisation_at_fermi_level_percent": -52, "list_of_orders": [{"order": "parallel spins", "energy_meV_per_magnetic_atom": 0}, {"order": "spins opposed in none of the Ni1–Ni2 pairs at 2.50 Å, none at 2.52 Å, all of the Ni3–Ni3 pairs at 2.53 Å and none of the Ni2–Ni2 pairs at 2.54 Å (0.4 μB on Rh)", "energy_meV_per_magnetic_atom": 25}, {"order": "spins opposed in all of the Ni1–Ni2 pairs at 2.50 Å, none at 2.52 Å, none of the Ni3–Ni3 pairs at 2.53 Å and all of the Ni2–Ni2 pairs at 2.54 Å (0.2 to 0.7 μB on Ni and 0.4 μB on Rh)", "energy_meV_per_magnetic_atom": 34}]}, "ground_state": {"method": "r²SCAN", "program": "dft", "energy_above_hull_meV_per_atom": 95}, "notes_on_the_results": {"notes": ["By their coarse meshes of k-points, the list's energies can be several meV off.", "The polarisation is averaged over about 0.1 eV, and is negative since it favours the minority spin.", "This is the lowest state found from 38 collinear starts. The list's distances and energies, per Ni or Rh atom, are from rougher runs with fewer k-points, on the structure relaxed from parallel spins. With the two compared states relaxed and with the full k-points, the best other state lies 23 meV per Ni or Rh atom higher. The list leaves out further states, from +34 up."]}}